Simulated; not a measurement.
{"formula": "Fe2Mo3O8", "space_group": "Cmc2_1", "property": "the paramagnet's gap, local moments and mass enhancement, from its d electrons' repulsion", "method": {"name": "DFT+DMFT, starting from the crystal as relaxed in r²SCAN+U (U = 2.5 eV on Fe and 2.7 eV on Mo)", "program": "w2dynamics 1.1.5; Quantum ESPRESSO 7.5; TRIQS 4.0.2", "settings": {"double_counting": "following", "bands": "pbesol", "kelvin": 600, "anion_u": true}, "run_in": "PBEsol+DMFT at 600 K", "in_general": "Dynamical mean-field theory solves open d shells' density–density repulsion by quantum Monte Carlo, without magnetic order, spin–orbit coupling or correlations between atoms. It starts from DFT, with a fixed U lowering anions' p levels. U is from linear response (±0.5 eV), and J 70% of the atom's. Gaps are mostly within 1 eV of measurement (Fe₂O₃'s is nearly doubled), γ within about threefold. Some Mott insulators stay metallic. This calculation starts from PBEsol's bands. In our tests its gaps on r²SCAN's and PBEsol's bands differed by up to about 0.8 eV, either way. On r²SCAN's its γ was lower in 9 of 10 metals, typically by 15%, and so further below measurement in 8. On r²SCAN's bands over a third of the high-spin oxides of Mn, Fe and Co didn't settle, and so got no values. On PBEsol's, the fluoride MnF₂'s gap is 2 to 4 eV too narrow. Quantum ESPRESSO gives the bands and U. TRIQS gives the orbitals and lattice sums, and w2dynamics the Monte Carlo, which TRIQS repeats. Our own scripts run the loop, fit the self-energy, and derive gaps, masses and γ."}, "values": {"paramagnet's_state_by_DMFT_(insulator_semimetal_bad_metal_damped_metal_or_Fermi_liquid)": null, "paramagnet's_gap_by_DMFT_in_eV": null, "magnetic_ions'_share_of_the_states_at_the_poorer_edge_of_the_gap_by_DMFT_taken_as_0_if_there_is_no_gap_or_a_wide_band_sets_it_in_%": null, "mass_enhancement_by_DMFT": null, "electronic_heat_capacity_coefficient_γ_by_DMFT_per_formula_unit_in_mJ/(mol_K²)": null, "paramagnet's_largest_lasting_local_moment_along_one_axis_by_DMFT_in_μB": null, "largest_instantaneous_local_moment_along_one_axis_by_DMFT_in_μB": null}, "structure": {"cell": {"a": 5.778, "b": 10.014, "c": 10.13}, "sites": [["Fe", "4a", 0, 0.1684, 0], ["Fe", "4a", 0, 0.1685, 0.4403], ["Mo", "4a", 0, 0.3548, 0.7371], ["Mo", "8b", 0.2182, 0.4275, 0.2373], ["O", "4a", 0, 0.0152, 0.8528], ["O", "4a", 0, 0.1654, 0.6345], ["O", "4a", 0, 0.3333, 0.1218], ["O", "4a", 0, 0.4996, 0.3775], ["O", "8b", 0.2342, 0.2449, 0.8471], ["O", "8b", 0.2496, 0.0826, 0.1229]], "relaxed_in": "r²SCAN+U (U = 2.5 eV on Fe and 2.7 eV on Mo)", "starting_structure": "a measured one from the Crystallography Open Database"}, "notes_on_the_results": {"notes": ["DFT+DMFT of the paramagnet at 600 K, by w2dynamics and TRIQS on Quantum ESPRESSO's PBEsol bands without spin. The p levels are lowered by a fixed U, from linear response in other compounds: 8 eV on O. The d shells have U from linear response and J at 70% of the free atom's: 7.3 and 0.82 eV for Fe1; 7.3 and 0.82 eV for Fe2; 3.8 and 0.53 eV for Mo1; 3.8 and 0.53 eV for Mo2.", "The paramagnet has no gap. Within a few kT of the Fermi level it has 0.44 states per eV per atom, against 1.33 in the bands. Those states are 1% Fe1 d, 2% Fe2 d, 22% Mo1 d and 46% Mo2 d. The d electrons of Fe1 and Fe2 are localised, and have few states there. The others conduct, and scatter off those moments, which makes it a damped metal. No mass is given. The ground state has a gap, which needn't be owed to its magnetic order, since this method leaves some true Mott insulators metallic, some cuprates among them.", "The d counts on the sites of Fe have drawn apart, further than a metal's density would allow if it were recalculated. So the numbers here are in doubt, and none counts as a result.", "Fe1's d shell holds 5.13 electrons with its share of the bonds (6.36 in the bands), and that number fluctuates by ±0.40. The density was held fixed, and its feedback would undo part of so large a shift. Electrons in each orbital, lowest level first (x lies along a, and z at right angles to a and b): t₂g (dz²) 1.01; t₂g 1.01; t₂g 1.01; eg 1.05; eg 1.05.", "Fe1's moment is 4.84 μB at any instant, as a root mean square along one axis, and 4.82 μB of that lasts rather than being screened. Independent electrons with these occupations would have 1.58 μB at any instant. Its d states peak at about −4.0 and +4.3 eV from the Fermi level.", "Fe2's d shell holds 6.09 electrons with its share of the bonds (6.32 in the bands), and that number fluctuates by ±0.40. Electrons in each orbital, lowest level first (x lies along a, and z at right angles to a and b): e 1.44; e 1.41; t₂ (dz²) 1.08; t₂ 1.07; t₂ 1.08.", "Fe2's moment is 3.87 μB at any instant, as a root mean square along one axis, and 3.84 μB of that lasts rather than being screened. Independent electrons with these occupations would have 1.52 μB at any instant. Its d states peak at about −2.9 and +3.6 eV from the Fermi level.", "Mo1's d shell holds 3.93 electrons with its share of the bonds (3.87 in the bands), and that number fluctuates by ±1.08. Electrons in each orbital, lowest level first: t₂g 1.16; t₂g 1.06; t₂g 0.78; eg 0.44; eg 0.48.", "Mo1's moment is 1.61 μB at any instant, as a root mean square along one axis, and 0.29 μB of that lasts rather than being screened. Independent electrons with these occupations would have 1.47 μB at any instant. Its d states peak at about −6.8, −1.4, +0.2, +1.8 and +3.7 eV from the Fermi level.", "Mo2's d shell holds 3.89 electrons with its share of the bonds (3.86 in the bands), and that number fluctuates by ±1.09. Electrons in each orbital, lowest level first: t₂g 1.15; t₂g 1.05; t₂g 0.77; eg 0.44; eg 0.48.", "Mo2's moment is 1.61 μB at any instant, as a root mean square along one axis, and 0.28 μB of that lasts rather than being screened. Independent electrons with these occupations would have 1.47 μB at any instant. Its d states peak at about −6.8, −1.5, +0.2, +1.8 and +3.7 eV from the Fermi level. Peaks that lie over 1 eV away are rough, and may merge. A broad band may give none, though it holds many states. A lasting moment is the square root of the spin's correlation over an imaginary time of ħ/2kT. In a Fermi liquid it shrinks on cooling, and under about 0.15 μB it can't be told from zero."]}, "run_times": {"this_calculation": ["Quantum ESPRESSO, DFPT@PBEsol linear-response Hubbard U with its ground state (26 atoms, 4 perturbed atoms, coarse k- and q-meshes): 4.3 h on 16 vCPUs (AMD EPYC)."]}}